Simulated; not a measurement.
{"pair": "C–Ar", "atomic_numbers": [6, 18], "series": ["Short-range repulsion between C and another atom", "Short-range repulsion between Ar and another atom"], "about": "The energy of two neutral atoms as they're pushed together, over that of the separate atoms in the same method. It sets how an ion scatters and slows in plasma etching, sputtering and implantation. Each value is that of the lowest electronic state found with the nuclei at rest. A real collision can be too fast to stay in that state, and can eject electrons, and in a solid the neighbours change the last few eV.", "method": "All-electron calculations in PySCF, spin-unrestricted, with scalar relativity (spin-free X2C), Gaussian nuclei, density fitting and no spin–orbit coupling. The basis is Dyall's uncontracted all-electron triple-zeta one, to which we added even-tempered diffuse functions, and d and f functions in its gaps. It has no counterpoise correction. Of the functionals, r²SCAN is the main one, and only ωB97M-V has a term for dispersion.", "search": "At each distance r²SCAN searched the spins and the numbers of filled σ, π, δ and φ orbitals, in the like double-zeta basis, with real orbitals and the symmetry C2v. It moved one electron at a time, tried the neighbouring distances' configurations and orbitals, and tried opposite spins on the two atoms. The other methods ranked up to twelve of its configurations within 2 eV of its lowest, in that basis. Its own lowest few and each of theirs were then run in the triple-zeta basis, where each method gives its lowest. They all start from r²SCAN's orbitals, so they can miss a state that it puts higher or lacks, as where Hartree–Fock would part the two spins further, or slide into another of the same symmetry. No solution's stability was tested, so one may be a saddle point, and too high. For each free atom, up to eight within 2 eV were run in every method. A d-block atom was also run from every high-spin filling of its s and d orbitals, and of their hybrids. Under about 100 eV, Hartree–Fock then made a like search of its own for the pair, and gives the lower of its two results. MP2 and CCSD(T) weren't run on that search's states.", "correlated_methods": "CCSD(T) is unrestricted MP2 in the triple-zeta basis, plus the difference between CCSD(T) and MP2 in the double-zeta one, without its highest empty orbitals. For the pair it's the lowest over the configurations that are lowest in r²SCAN, ωB97M-V or MP2. A run with an amplitude over 0.6 has broken down, and isn't counted, for the pair or for an atom. CCSD(T) also needs the same Hartree–Fock determinant in both bases. So under 100 eV it isn't given where a jump in the difference between their MP2 correlation energies suggests otherwise, as at about 0.2% of points. MP2 and CCSD(T) correlate all 24 electrons.", "formulas": "ZBL, Kr–C and Molière aren't calculations of this pair. They're the general screened Coulomb formulas that simulators of sputtering and implantation use, with the last two on Firsov's screening length, as in SDTrimSP's manual (Mutzke et al., report IPP 2019-02).", "numerical_checks": "A sample of 89 pairs was searched again, about twice as widely. Atoms with open d shells are the hardest to search, and there is one such atom in 39 of those pairs, and two in 14. Of the sample's 1845 distances, the second search was over 0.05 eV lower at 5 (at worst by 0.08 eV, for Mg–La at 2.2 Å, or 4% of its energy of 2.11 eV), and the first at 4 (at worst by 0.12 eV, for Br–Zr at 2 Å, or 7.1% of its energy of -1.67 eV). At 24 test geometries of 12 pairs, a much finer grid, exact integrals on the same density, and dropping fewer nearly dependent functions each moved r²SCAN's repulsion by at most 0.004 eV, and at most 0.7%.", "lab_check": "This sort of pair hasn't been checked against measurements, which we have only for pairs of noble gases. Pairs of noble gases missed our check against 26 curves of 14 pairs, which were fitted to the scattering of fast beams between 1954 and 1974, and mostly come from one review (Leonas, Sov. Phys. Usp. 15, 266 (1973)). At the middles of those curves, from 0.4 to 78 eV, r²SCAN's closest approach is off by a mean 5.4% (the mark was 5%, the signed mean is +3.7% and the worst 13%), CCSD(T)'s by 5.4% and the ZBL formula's by 9.7%. In its changes between pairs, of a mean 0.61 Å, r²SCAN is off by 21% (the mark was a third), with the right sign in 219 of the 222 over 0.1 Å.", "free_atoms_in_r²SCAN": {"C": {"spin": 2, "highest_filled_level_eV": -6.57}, "Ar": {"spin": 0, "highest_filled_level_eV": -10.71}}, "energies_eV": [{"distance_Å": 0.1, "r²SCAN": 8154.5, "LDA": 8147.0, "PBE0": 8153.9, "ωB97M-V": 8156.3, "Hartree–Fock": 8162.1, "MP2": 8155.2, "CCSD(T)": 8156.3, "ZBL": 7841.0, "Kr–C": 8170.9, "Molière": 7796.8}, {"distance_Å": 0.125, "r²SCAN": 5741.7, "LDA": 5733.7, "PBE0": 5740.8, "ωB97M-V": 5743.0, "Hartree–Fock": 5749.4, "MP2": 5742.2, "CCSD(T)": 5743.2, "ZBL": 5476.3, "Kr–C": 5727.5, "Molière": 5476.3}, {"distance_Å": 0.15, "r²SCAN": 4259.0, "LDA": 4250.4, "PBE0": 4258.2, "ωB97M-V": 4260.3, "Hartree–Fock": 4266.9, "MP2": 4260.0, "CCSD(T)": 4261.0, "ZBL": 4013.7, "Kr–C": 4217.4, "Molière": 4038.3}, {"distance_Å": 0.2, "r²SCAN": 2573.6, "LDA": 2565.0, "PBE0": 2573.1, "ωB97M-V": 2574.9, "Hartree–Fock": 2582.3, "MP2": 2575.2, "CCSD(T)": 2576.5, "ZBL": 2366.3, "Kr–C": 2519.7, "Molière": 2420.6}, {"distance_Å": 0.25, "r²SCAN": 1655.9, "LDA": 1648.6, "PBE0": 1655.5, "ωB97M-V": 1656.9, "Hartree–Fock": 1663.6, "MP2": 1657.1, "CCSD(T)": 1658.0, "ZBL": 1512.0, "Kr–C": 1638.3, "Molière": 1585.2}, {"distance_Å": 0.3, "r²SCAN": 1106.6, "LDA": 1100.4, "PBE0": 1106.3, "ωB97M-V": 1107.4, "Hartree–Fock": 1112.8, "MP2": 1107.3, "CCSD(T)": 1108.0, "ZBL": 1019.0, "Kr–C": 1125.5, "Molière": 1103.3}, {"distance_Å": 0.35, "r²SCAN": 766.3, "LDA": 760.8, "PBE0": 766.1, "ωB97M-V": 767.0, "Hartree–Fock": 771.7, "MP2": 766.8, "CCSD(T)": 767.5, "ZBL": 714.0, "Kr–C": 803.7, "Molière": 802.9}, {"distance_Å": 0.4, "r²SCAN": 550.1, "LDA": 545.0, "PBE0": 550.0, "ωB97M-V": 550.8, "Hartree–Fock": 555.1, "MP2": 550.6, "CCSD(T)": 551.2, "ZBL": 515.7, "Kr–C": 590.7, "Molière": 604.2}, {"distance_Å": 0.45, "r²SCAN": 409.2, "LDA": 404.4, "PBE0": 409.1, "ωB97M-V": 409.8, "Hartree–Fock": 414.0, "MP2": 409.7, "CCSD(T)": 410.3, "ZBL": 381.6, "Kr–C": 443.9, "Molière": 466.4}, {"distance_Å": 0.5, "r²SCAN": 314.6, "LDA": 310.1, "PBE0": 314.4, "ωB97M-V": 315.1, "Hartree–Fock": 319.2, "MP2": 315.2, "CCSD(T)": 315.6, "ZBL": 288.2, "Kr–C": 339.7, "Molière": 367.3}, {"distance_Å": 0.6, "r²SCAN": 198.4, "LDA": 195.2, "PBE0": 198.3, "ωB97M-V": 199.0, "Hartree–Fock": 201.7, "MP2": 199.1, "CCSD(T)": 199.4, "ZBL": 172.6, "Kr–C": 207.8, "Molière": 237.9}, {"distance_Å": 0.7, "r²SCAN": 123.3, "LDA": 120.7, "PBE0": 123.1, "ωB97M-V": 123.7, "Hartree–Fock": 126.2, "MP2": 123.7, "CCSD(T)": 124.0, "ZBL": 108.7, "Kr–C": 133.0, "Molière": 160.4}, {"distance_Å": 0.8, "r²SCAN": 74.22, "LDA": 72.0, "PBE0": 74.05, "ωB97M-V": 74.56, "Hartree–Fock": 76.78, "MP2": 74.56, "CCSD(T)": 74.88, "ZBL": 71.1, "Kr–C": 88.17, "Molière": 111.1}, {"distance_Å": 0.9, "r²SCAN": 44.17, "LDA": 42.3, "PBE0": 44.04, "ωB97M-V": 44.48, "Hartree–Fock": 46.53, "MP2": 44.53, "CCSD(T)": 44.82, "ZBL": 47.89, "Kr–C": 60.16, "Molière": 78.39}, {"distance_Å": 1.0, "r²SCAN": 26.36, "LDA": 24.76, "PBE0": 26.27, "ωB97M-V": 26.67, "Hartree–Fock": 28.56, "MP2": 26.74, "CCSD(T)": 27.01, "ZBL": 33.02, "Kr–C": 42.01, "Molière": 56.11}, {"distance_Å": 1.1, "r²SCAN": 15.91, "LDA": 14.52, "PBE0": 15.84, "ωB97M-V": 16.21, "Hartree–Fock": 17.96, "MP2": 16.3, "CCSD(T)": 16.53, "ZBL": 23.2, "Kr–C": 29.9, "Molière": 40.6}, {"distance_Å": 1.2, "r²SCAN": 9.757, "LDA": 8.547, "PBE0": 9.709, "ωB97M-V": 10.08, "Hartree–Fock": 11.67, "MP2": 10.17, "CCSD(T)": 10.36, "ZBL": 16.57, "Kr–C": 21.62, "Molière": 29.63}, {"distance_Å": 1.3, "r²SCAN": 6.104, "LDA": 5.04, "PBE0": 6.076, "ωB97M-V": 6.445, "Hartree–Fock": 7.88, "MP2": 6.527, "CCSD(T)": 6.69, "ZBL": 12.0, "Kr–C": 15.83, "Molière": 21.78}, {"distance_Å": 1.4, "r²SCAN": 3.896, "LDA": 2.95, "PBE0": 3.886, "ωB97M-V": 4.249, "Hartree–Fock": 5.547, "MP2": 4.326, "CCSD(T)": 4.464, "ZBL": 8.804, "Kr–C": 11.71, "Molière": 16.11}, {"distance_Å": 1.5, "r²SCAN": 2.525, "LDA": 1.676, "PBE0": 2.529, "ωB97M-V": 2.879, "Hartree–Fock": 4.053, "MP2": 2.957, "CCSD(T)": 3.07, "ZBL": 6.531, "Kr–C": 8.746, "Molière": 11.98}, {"distance_Å": 1.6, "r²SCAN": 1.645, "LDA": 0.879, "PBE0": 1.661, "ωB97M-V": 1.986, "Hartree–Fock": 3.042, "MP2": 2.072, "CCSD(T)": 2.161, "ZBL": 4.896, "Kr–C": 6.578, "Molière": 8.946}, {"distance_Å": 1.8, "r²SCAN": 0.661, "LDA": 0.045, "PBE0": 0.698, "ωB97M-V": 0.954, "Hartree–Fock": 1.77, "MP2": 1.056, "CCSD(T)": 1.099, "ZBL": 2.831, "Kr–C": 3.786, "Molière": 5.046}, {"distance_Å": 2.0, "r²SCAN": 0.208, "LDA": -0.275, "PBE0": 0.255, "ωB97M-V": 0.433, "Hartree–Fock": 1.022, "MP2": 0.529, "CCSD(T)": 0.548, "ZBL": 1.694, "Kr–C": 2.219, "Molière": 2.882}, {"distance_Å": 2.2, "r²SCAN": 0.018, "LDA": -0.352, "PBE0": 0.061, "ωB97M-V": 0.171, "Hartree–Fock": 0.574, "MP2": 0.242, "CCSD(T)": 0.253, "ZBL": 1.044, "Kr–C": 1.317, "Molière": 1.662}, {"distance_Å": 2.4, "r²SCAN": -0.051, "LDA": -0.322, "PBE0": -0.013, "ωB97M-V": 0.046, "Hartree–Fock": 0.312, "MP2": 0.091, "CCSD(T)": 0.1, "ZBL": 0.661, "Kr–C": 0.79, "Molière": 0.967}], "closest_approach": {"about": "The turning point of a head-on collision with that energy in the centre-of-mass frame, by interpolating each method's energies.", "values": [{"energy_eV": 1, "distance_Å": {"r²SCAN": 1.712, "LDA": 1.581, "PBE0": 1.719, "ωB97M-V": 1.787, "Hartree–Fock": 2.008, "MP2": 1.816, "CCSD(T)": 1.828, "ZBL": 2.219, "Kr–C": 2.307, "Molière": 2.388}, "formulas'_errors_in_%_of_r²SCAN's_distance": {"ZBL": 29.6, "Kr–C": 34.8, "Molière": 39.4}, "of_the_methods_but_Hartree–Fock": {"spread_in_%_of_r²SCAN's_distance": 14.4, "against_ZBL": "all stop the atoms closer together"}}, {"energy_eV": 3, "distance_Å": {"r²SCAN": 1.46, "LDA": 1.397, "PBE0": 1.46, "ωB97M-V": 1.489, "Hartree–Fock": 1.605, "MP2": 1.496, "CCSD(T)": 1.506, "ZBL": 1.778, "Kr–C": 1.886, "Molière": 1.986}, "formulas'_errors_in_%_of_r²SCAN's_distance": {"ZBL": 21.8, "Kr–C": 29.2, "Molière": 36.0}, "of_the_methods_but_Hartree–Fock": {"spread_in_%_of_r²SCAN's_distance": 7.5, "against_ZBL": "all stop the atoms closer together"}}, {"energy_eV": 10, "distance_Å": {"r²SCAN": 1.195, "LDA": 1.17, "PBE0": 1.194, "ωB97M-V": 1.202, "Hartree–Fock": 1.238, "MP2": 1.204, "CCSD(T)": 1.208, "ZBL": 1.358, "Kr–C": 1.454, "Molière": 1.562}, "formulas'_errors_in_%_of_r²SCAN's_distance": {"ZBL": 13.7, "Kr–C": 21.7, "Molière": 30.7}, "of_the_methods_but_Hartree–Fock": {"spread_in_%_of_r²SCAN's_distance": 3.1, "against_ZBL": "all stop the atoms closer together"}}, {"energy_eV": 30, "distance_Å": {"r²SCAN": 0.975, "LDA": 0.964, "PBE0": 0.974, "ωB97M-V": 0.977, "Hartree–Fock": 0.99, "MP2": 0.977, "CCSD(T)": 0.979, "ZBL": 1.027, "Kr–C": 1.099, "Molière": 1.196}, "formulas'_errors_in_%_of_r²SCAN's_distance": {"ZBL": 5.3, "Kr–C": 12.7, "Molière": 22.7}, "of_the_methods_but_Hartree–Fock": {"spread_in_%_of_r²SCAN's_distance": 1.5, "against_ZBL": "all stop the atoms closer together"}}, {"energy_eV": 100, "distance_Å": {"r²SCAN": 0.742, "LDA": 0.737, "PBE0": 0.741, "ωB97M-V": 0.743, "Hartree–Fock": 0.747, "MP2": 0.743, "CCSD(T)": 0.743, "ZBL": 0.719, "Kr–C": 0.769, "Molière": 0.83}, "formulas'_errors_in_%_of_r²SCAN's_distance": {"ZBL": -3.1, "Kr–C": 3.6, "Molière": 11.8}, "of_the_methods_but_Hartree–Fock": {"spread_in_%_of_r²SCAN's_distance": 0.8, "against_ZBL": "all stop the atoms farther apart"}}, {"energy_eV": 300, "distance_Å": {"r²SCAN": 0.51, "LDA": 0.507, "PBE0": 0.51, "ωB97M-V": 0.51, "Hartree–Fock": 0.513, "MP2": 0.51, "CCSD(T)": 0.51, "ZBL": 0.4927, "Kr–C": 0.524, "Molière": 0.545}, "formulas'_errors_in_%_of_r²SCAN's_distance": {"ZBL": -3.3, "Kr–C": 2.9, "Molière": 7.0}, "of_the_methods_but_Hartree–Fock": {"spread_in_%_of_r²SCAN's_distance": 0.7, "against_ZBL": "all stop the atoms farther apart"}}, {"energy_eV": 1000, "distance_Å": {"r²SCAN": 0.3133, "LDA": 0.3125, "PBE0": 0.3133, "ωB97M-V": 0.3134, "Hartree–Fock": 0.3141, "MP2": 0.3134, "CCSD(T)": 0.3135, "ZBL": 0.3025, "Kr–C": 0.317, "Molière": 0.3148}, "formulas'_errors_in_%_of_r²SCAN's_distance": {"ZBL": -3.5, "Kr–C": 1.2, "Molière": 0.5}, "of_the_methods_but_Hartree–Fock": {"spread_in_%_of_r²SCAN's_distance": 0.3, "against_ZBL": "all stop the atoms farther apart"}}, {"energy_eV": 3000, "distance_Å": {"r²SCAN": 0.1838, "LDA": 0.1835, "PBE0": 0.1838, "ωB97M-V": 0.1839, "Hartree–Fock": 0.1841, "MP2": 0.1839, "CCSD(T)": 0.1839, "ZBL": 0.1764, "Kr–C": 0.1819, "Molière": 0.1777}, "formulas'_errors_in_%_of_r²SCAN's_distance": {"ZBL": -4.1, "Kr–C": -1.1, "Molière": -3.3}, "of_the_methods_but_Hartree–Fock": {"spread_in_%_of_r²SCAN's_distance": 0.2, "against_ZBL": "all stop the atoms farther apart"}}]}, "momentum_transfer_cross_section": {"about": "The classical scattering integral of 1 − cos θ over the impact area, at that energy in the centre-of-mass frame, by our own quadrature. A calculated curve counts only where it's positive, so the pair's attraction is left out. The nuclear stopping is the energy that the moving atom loses to one at rest, integrated over the impact area, and so is that area times half its loss in a head-on collision. It's for the elements' mean masses, and leaves out electronic stopping.", "values": [{"energy_eV": 100, "area_Å²": {"r²SCAN": 2.07, "LDA": 2.04, "PBE0": 2.07, "ωB97M-V": 2.07, "Hartree–Fock": 2.1, "MP2": 2.07, "CCSD(T)": 2.07, "ZBL": 2.06, "Kr–C": 2.36, "Molière": 2.79}, "formulas'_errors_in_%_of_r²SCAN's_area": {"ZBL": -0.5, "Kr–C": 14.0, "Molière": 34.8}, "nuclear_stopping": {"C on Ar": {"energy_in_the_laboratory_eV": 130, "eV_Å²": {"r²SCAN": 95.6, "ZBL": 95.2}}, "Ar on C": {"energy_in_the_laboratory_eV": 433, "eV_Å²": {"r²SCAN": 318.0, "ZBL": 316.0}}}}, {"energy_eV": 300, "area_Å²": {"r²SCAN": 1.11, "LDA": 1.1, "PBE0": 1.11, "ωB97M-V": 1.11, "Hartree–Fock": 1.12, "MP2": 1.11, "CCSD(T)": 1.11, "ZBL": 1.01, "Kr–C": 1.15, "Molière": 1.3}, "formulas'_errors_in_%_of_r²SCAN's_area": {"ZBL": -8.8, "Kr–C": 3.8, "Molière": 17.1}, "nuclear_stopping": {"C on Ar": {"energy_in_the_laboratory_eV": 390, "eV_Å²": {"r²SCAN": 154.0, "ZBL": 141.0}}, "Ar on C": {"energy_in_the_laboratory_eV": 1298, "eV_Å²": {"r²SCAN": 513.0, "ZBL": 468.0}}}}, {"energy_eV": 1000, "area_Å²": {"r²SCAN": 0.439, "LDA": 0.436, "PBE0": 0.439, "ωB97M-V": 0.44, "Hartree–Fock": 0.442, "MP2": 0.44, "CCSD(T)": 0.44, "ZBL": 0.411, "Kr–C": 0.458, "Molière": 0.472}, "formulas'_errors_in_%_of_r²SCAN's_area": {"ZBL": -6.5, "Kr–C": 4.3, "Molière": 7.5}, "nuclear_stopping": {"C on Ar": {"energy_in_the_laboratory_eV": 1301, "eV_Å²": {"r²SCAN": 203.0, "ZBL": 190.0}}, "Ar on C": {"energy_in_the_laboratory_eV": 4326, "eV_Å²": {"r²SCAN": 676.0, "ZBL": 631.0}}}}, {"energy_eV": 3000, "area_Å²": {"r²SCAN": 0.168, "LDA": 0.167, "PBE0": 0.168, "ωB97M-V": 0.168, "Hartree–Fock": 0.169, "MP2": 0.168, "CCSD(T)": 0.168, "ZBL": 0.155, "Kr–C": 0.167, "Molière": 0.163}, "formulas'_errors_in_%_of_r²SCAN's_area": {"ZBL": -8.1, "Kr–C": -0.5, "Molière": -3.1}, "nuclear_stopping": {"C on Ar": {"energy_in_the_laboratory_eV": 3902, "eV_Å²": {"r²SCAN": 233.0, "ZBL": 214.0}}, "Ar on C": {"energy_in_the_laboratory_eV": 12978, "eV_Å²": {"r²SCAN": 775.0, "ZBL": 713.0}}}}]}, "electronic_states": {"about": "In r²SCAN. The screening is the energy as a share of the bare nuclei's repulsion. The spin is the excess of electrons with one spin over those with the other, or 2S. Where S² is well over S(S + 1), the determinant mixes several spin states, and its spin needn't be the true ground state's. Other methods' spins are given where their lowest configuration's differs. A dipole is positive if the second atom's end is. The next configuration's energy is over the lowest's, and is given only where one that was run lies within 1 eV. It has to differ in its numbers of σ, π, δ or φ electrons, or of doubly filled orbitals.", "values": [{"distance_Å": 0.1, "screening": 0.524, "electrons": "13 σ, 10 π, 1 δ", "spin": 4, "S²": 6.0, "highest_filled_level_eV": -3.22, "dipole_D": 3.14, "spin_in_other_methods": {"LDA": 2, "PBE0": 2, "ωB97M-V": 2, "MP2": 2, "CCSD(T)": 2}, "next_configuration_eV": 0.09, "starts_tried": 19}, {"distance_Å": 0.125, "screening": 0.462, "electrons": "13 σ, 11 π", "spin": 2, "S²": 2.01, "highest_filled_level_eV": -3.2, "dipole_D": 2.63, "starts_tried": 16}, {"distance_Å": 0.15, "screening": 0.411, "electrons": "13 σ, 11 π", "spin": 2, "S²": 2.0, "highest_filled_level_eV": -3.27, "dipole_D": 2.43, "spin_in_other_methods": {"LDA": 0}, "next_configuration_eV": 0.63, "starts_tried": 16}, {"distance_Å": 0.2, "screening": 0.331, "electrons": "12 σ, 12 π", "spin": 0, "S²": 0.0, "highest_filled_level_eV": -2.39, "dipole_D": -4.95, "spin_in_other_methods": {"Hartree–Fock": 2}, "next_configuration_eV": 0.69, "starts_tried": 10}, {"distance_Å": 0.25, "screening": 0.266, "electrons": "12 σ, 12 π", "spin": 0, "S²": 0.0, "highest_filled_level_eV": -3.42, "dipole_D": -4.94, "starts_tried": 7}, {"distance_Å": 0.3, "screening": 0.213, "electrons": "12 σ, 12 π", "spin": 0, "S²": 0.0, "highest_filled_level_eV": -3.95, "dipole_D": -4.82, "starts_tried": 7}, {"distance_Å": 0.35, "screening": 0.172, "electrons": "12 σ, 12 π", "spin": 0, "S²": 0.0, "highest_filled_level_eV": -4.13, "dipole_D": -4.7, "starts_tried": 7}, {"distance_Å": 0.4, "screening": 0.142, "electrons": "12 σ, 12 π", "spin": 0, "S²": 0.0, "highest_filled_level_eV": -4.13, "dipole_D": -4.6, "starts_tried": 7}, {"distance_Å": 0.45, "screening": 0.118, "electrons": "12 σ, 12 π", "spin": 0, "S²": 0.0, "highest_filled_level_eV": -4.04, "dipole_D": -4.52, "starts_tried": 8}, {"distance_Å": 0.5, "screening": 0.101, "electrons": "12 σ, 12 π", "spin": 0, "S²": 0.0, "highest_filled_level_eV": -3.92, "dipole_D": -4.44, "starts_tried": 8}, {"distance_Å": 0.6, "screening": 0.0765, "electrons": "13 σ, 11 π", "spin": 2, "S²": 2.01, "highest_filled_level_eV": -3.48, "dipole_D": -2.03, "next_configuration_eV": 0.17, "starts_tried": 12}, {"distance_Å": 0.7, "screening": 0.0555, "electrons": "14 σ, 10 π", "spin": 2, "S²": 2.01, "highest_filled_level_eV": -5.3, "dipole_D": 1.55, "starts_tried": 10}, {"distance_Å": 0.8, "screening": 0.0382, "electrons": "14 σ, 10 π", "spin": 2, "S²": 2.01, "highest_filled_level_eV": -4.67, "dipole_D": 1.93, "starts_tried": 9}, {"distance_Å": 0.9, "screening": 0.0256, "electrons": "14 σ, 10 π", "spin": 2, "S²": 2.01, "highest_filled_level_eV": -4.53, "dipole_D": 2.5, "starts_tried": 8}, {"distance_Å": 1.0, "screening": 0.017, "electrons": "14 σ, 10 π", "spin": 2, "S²": 2.01, "highest_filled_level_eV": -4.56, "dipole_D": 3.08, "starts_tried": 8}, {"distance_Å": 1.1, "screening": 0.0113, "electrons": "14 σ, 10 π", "spin": 2, "S²": 2.01, "highest_filled_level_eV": -4.65, "dipole_D": 3.57, "starts_tried": 8}, {"distance_Å": 1.2, "screening": 0.00753, "electrons": "14 σ, 10 π", "spin": 2, "S²": 2.01, "highest_filled_level_eV": -4.74, "dipole_D": 3.9, "starts_tried": 8}, {"distance_Å": 1.3, "screening": 0.0051, "electrons": "14 σ, 10 π", "spin": 2, "S²": 2.02, "highest_filled_level_eV": -4.83, "dipole_D": 4.04, "starts_tried": 8}, {"distance_Å": 1.4, "screening": 0.00351, "electrons": "14 σ, 10 π", "spin": 2, "S²": 2.02, "highest_filled_level_eV": -4.92, "dipole_D": 4.02, "starts_tried": 8}, {"distance_Å": 1.5, "screening": 0.00244, "electrons": "14 σ, 10 π", "spin": 2, "S²": 2.02, "highest_filled_level_eV": -5.02, "dipole_D": 3.85, "starts_tried": 8}, {"distance_Å": 1.6, "screening": 0.00169, "electrons": "14 σ, 10 π", "spin": 2, "S²": 2.02, "highest_filled_level_eV": -5.13, "dipole_D": 3.59, "starts_tried": 8}, {"distance_Å": 1.8, "screening": 0.000765, "electrons": "14 σ, 10 π", "spin": 2, "S²": 2.02, "highest_filled_level_eV": -5.38, "dipole_D": 2.92, "starts_tried": 9}, {"distance_Å": 2.0, "screening": 0.000268, "electrons": "14 σ, 10 π", "spin": 2, "S²": 2.01, "highest_filled_level_eV": -5.64, "dipole_D": 2.25, "starts_tried": 8}, {"distance_Å": 2.2, "screening": 2.5e-05, "electrons": "14 σ, 10 π", "spin": 2, "S²": 2.01, "highest_filled_level_eV": -5.88, "dipole_D": 1.67, "starts_tried": 9}, {"distance_Å": 2.4, "screening": -7.88e-05, "electrons": "14 σ, 10 π", "spin": 2, "S²": 2.01, "highest_filled_level_eV": -6.1, "dipole_D": 1.17, "next_configuration_eV": 0.7, "starts_tried": 9}]}, "convergence_with_the_basis": [{"distance_Å": 0.2, "r²SCAN_eV": {"double_zeta": 2581.6, "triple_zeta": 2573.6, "quadruple_zeta": 2573.0}, "triple_over_quadruple_in_%": 0.0}, {"distance_Å": 0.5, "r²SCAN_eV": {"double_zeta": 318.8, "triple_zeta": 314.6, "quadruple_zeta": 314.4}, "triple_over_quadruple_in_%": 0.0}, {"distance_Å": 1.0, "r²SCAN_eV": {"double_zeta": 27.47, "triple_zeta": 26.36, "quadruple_zeta": 26.31}, "triple_over_quadruple_in_%": 0.2}, {"distance_Å": 1.5, "r²SCAN_eV": {"double_zeta": 2.678, "triple_zeta": 2.525, "quadruple_zeta": 2.507}, "triple_over_quadruple_in_%": 0.7}], "against_VASP": {"about": "How close VASP's PAW files can come. These are other runs than those above: r²SCAN without spin and with Fermi smearing of 0.3 eV, for the pair and its atoms, so that both codes treat spin and occupations alike. The values are free energies. VASP had its PBE-made files, a cubic box of 11 Å and the stated cutoff. Its error is against PySCF with all electrons, and includes those of its frozen cores, its overlapping spheres, its cutoff and its box, and that of PySCF's basis. The box's reached 3.5% in tests with Cs, at 3 eV. VASP's error is given as a percentage only where the all-electron repulsion is over 3 eV. A null is a run that didn't converge or finish, as VASP's may not where its spheres overlap far.", "values": [{"distance_Å": 0.6, "all_electrons_eV": 197.6, "VASP_eV": {"C and Ar at 400 eV": 196.2, "C_h_GW and Ar_GW at 900 eV": 191.9}, "error_in_%": {"C and Ar at 400 eV": -0.7, "C_h_GW and Ar_GW at 900 eV": -2.9}}, {"distance_Å": 0.7, "all_electrons_eV": 123.0, "VASP_eV": {"C and Ar at 400 eV": 122.7, "C_h_GW and Ar_GW at 900 eV": 121.7}, "error_in_%": {"C and Ar at 400 eV": -0.2, "C_h_GW and Ar_GW at 900 eV": -1.1}}, {"distance_Å": 0.8, "all_electrons_eV": 73.81, "VASP_eV": {"C and Ar at 400 eV": 74.5, "C_h_GW and Ar_GW at 900 eV": 73.76}, "error_in_%": {"C and Ar at 400 eV": 0.9, "C_h_GW and Ar_GW at 900 eV": -0.1}}, {"distance_Å": 0.9, "all_electrons_eV": 43.68, "VASP_eV": {"C and Ar at 400 eV": 44.37, "C_h_GW and Ar_GW at 900 eV": 43.74}, "error_in_%": {"C and Ar at 400 eV": 1.6, "C_h_GW and Ar_GW at 900 eV": 0.1}}, {"distance_Å": 1.0, "all_electrons_eV": 25.85, "VASP_eV": {"C and Ar at 400 eV": 26.29, "C_h_GW and Ar_GW at 900 eV": 25.82}, "error_in_%": {"C and Ar at 400 eV": 1.7, "C_h_GW and Ar_GW at 900 eV": -0.1}}, {"distance_Å": 1.1, "all_electrons_eV": 15.41, "VASP_eV": {"C and Ar at 400 eV": 15.67, "C_h_GW and Ar_GW at 900 eV": 15.37}, "error_in_%": {"C and Ar at 400 eV": 1.7, "C_h_GW and Ar_GW at 900 eV": -0.3}}, {"distance_Å": 1.2, "all_electrons_eV": 9.315, "VASP_eV": {"C and Ar at 400 eV": 9.476, "C_h_GW and Ar_GW at 900 eV": 9.284}, "error_in_%": {"C and Ar at 400 eV": 1.7, "C_h_GW and Ar_GW at 900 eV": -0.3}}, {"distance_Å": 1.3, "all_electrons_eV": 5.737, "VASP_eV": {"C and Ar at 400 eV": 5.848, "C_h_GW and Ar_GW at 900 eV": 5.715}, "error_in_%": {"C and Ar at 400 eV": 1.9, "C_h_GW and Ar_GW at 900 eV": -0.4}}, {"distance_Å": 1.4, "all_electrons_eV": 3.61, "VASP_eV": {"C and Ar at 400 eV": 3.684, "C_h_GW and Ar_GW at 900 eV": 3.593}, "error_in_%": {"C and Ar at 400 eV": 2.0, "C_h_GW and Ar_GW at 900 eV": -0.5}}, {"distance_Å": 1.5, "all_electrons_eV": 2.318, "VASP_eV": {"C and Ar at 400 eV": 2.361, "C_h_GW and Ar_GW at 900 eV": 2.305}}, {"distance_Å": 1.6, "all_electrons_eV": 1.511, "VASP_eV": {"C and Ar at 400 eV": 1.533, "C_h_GW and Ar_GW at 900 eV": 1.501}}, {"distance_Å": 1.8, "all_electrons_eV": 0.656, "VASP_eV": {"C and Ar at 400 eV": 0.66, "C_h_GW and Ar_GW at 900 eV": 0.65}}]}, "run_times": ["a free atom's levels in PySCF, in r²SCAN and then Hartree–Fock, to choose its frozen core, 2 runs (1 atoms): 2 to 3 s each on 16 vCPUs (AMD EPYC).", "all-electron runs of a free atom in PySCF: a search of its configurations in r²SCAN, and then LDA, PBE0, ωB97M-V, Hartree–Fock, MP2 and CCSD(T), 2 runs (1 atoms): 6 to 14 s each on 16 vCPUs (AMD EPYC).", "all-electron runs of the pair at each distance in PySCF: a search of its configurations in r²SCAN, and then LDA, PBE0, ωB97M-V, Hartree–Fock, MP2 and CCSD(T) (2 atoms): 831 s on 16 vCPUs (AMD EPYC).", "a search of the pair's configurations, in all-electron Hartree–Fock in PySCF (2 atoms): 34 s on 16 vCPUs (AMD EPYC).", "all-electron r²SCAN single points without spin in PySCF, of the pair and its atoms (2 atoms): 22 s on 16 vCPUs (AMD EPYC)."]}